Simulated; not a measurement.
{"formula": "Co2RhIr", "space_group": "P4mm", "property": "altermagnetism and spin splitting", "method": {"name": "r²SCAN", "program": "dft", "known_error": "Its classing of a given order agreed with a second analysis for all 137 antiferromagnets in our tests, so it is as sure as the calculated order and structure."}, "notes": ["The values leave out spin–orbit coupling.", "The remaining notes are on the crystal's structure and ground state.", "r²SCAN puts the magnetic metals Cr, Fe and Co too low in energy beside many of their compounds, so one that has been made can seem unstable, most of all where that element is among its competing phases.", "r²SCAN can give a metal moments that are too large, or that the real one lacks, and can choose the wrong order."], "structure": {"cell": {"a": 2.7, "c": 6.9}, "sites": [["Co", "1a", 0, 0, 0], ["Co", "1b", 0.5, 0.5, 0.2138], ["Rh", "1a", 0, 0, 0.4684], ["Ir", "1b", 0.5, 0.5, 0.7446]], "relaxed_in": "r²SCAN", "starting_structure": "a calculated one from the Alexandria database"}, "values": {"is_altermagnet": false, "largest_spin_moment_within_a_sphere_μB": 2.11}, "ground_state": {"method": "r²SCAN", "program": "dft", "energy_above_hull_meV_per_atom": 66, "magnetic_order": "antiferromagnetic"}, "notes_on_the_results": {"notes": ["In the calculated order, spins are parallel out to 5.40 Å, and opposed in all of the Co1–Co2 pairs at 5.75 Å and in none at 5.91 Å. An element's sites are numbered as they come in the structure. The real crystal's pattern can be another.", "It isn't an altermagnet, since a translation takes one spin's atoms to the other's, which makes the two spins' bands the same at every k-point. None of the orders that were searched is one.", "The remaining notes are on the crystal's structure and ground state.", "Another structure of this formula, one built by analogy with a form of Mn₂RhIr, in space group Fm-3m, lies 11 meV per atom below the crystal."]}}